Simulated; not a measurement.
{"formula": "SmRu2", "space_group": "Fd-3m", "property": "orbital make-up of the electronic states", "method": {"name": "r²SCAN, with Löwdin's projections of the states", "program": "our DFT code", "known_error": "In our tests on 61 crystals, our DFT code and VASP agreed within 0.05 eV on a centre and 1 point on a share nine times in ten, but another choice of orbitals often changes a share by 10 to 60% of itself, and typically moves a centre by 0.1 eV, or by 0.3 for an early metal's d and 0.7 for a metal's p."}, "notes": ["Our DFT code projects the states on free atoms' orbitals, made orthogonal by Löwdin's method, and our own script averages over energy, so counts and shares are approximate.", "A shell's centre is the mean energy of the middle 80% of its filled states, over all its element's atoms, and its marks are the means around their 10% and 90% points. Its count includes its share of the bonds, so a formally empty shell has one too.", "Energies are from the Fermi level, and states are counted down to −12 eV, or −17 for Sm 5d. A shell may have gaps between its marks, so its centre is a mean and needn't be a level. Weight in a distant band can pull a mark far out, and the centre too.", "Densities of states are of both spins, and are converged to about 5%, except beside narrow peaks and in dips. Those at the Fermi level are averaged over about 0.1 eV, so beside a steep edge they take in its tail.", "The rest of the states lies in shells that aren't named, such as most elements' outer s, or in no orbital, as between the atoms. Most metals' empty p shells aren't projected on, so their neighbours' counts and shares take in part of that weight.", "The d shell of Sm is wide enough to take in part of the neighbours' states, so its weight in the filled states and at the Fermi level can be too high.", "The remaining notes are on the crystal's structure and ground state.", "A real form can lie above another if it is made at high pressure or temperature. DFT can also misrank two forms, as r²SCAN puts rutile above anatase, and hcp Co above bcc.", "Sm is calculated as trivalent, with its 4f electrons held in the core, so their moment and levels are left out. Its PAW file is pslibrary's, regenerated with an added f projector that was set by agreement with VASP."], "caution": "The crystal's structure or ground state is in some doubt; see the notes after the results.", "structure": {"origin_choice": 2, "cell": {"a": 7.575}, "sites": [["Sm", "8a", 0.125, 0.125, 0.125], ["Ru", "16d", 0.5, 0.5, 0.5]], "relaxed_in": "r²SCAN", "starting_structure": "a measured one from the Crystallography Open Database"}, "values": {"filled_shells": {"Sm 5d": {"electrons_per_atom": 2.2, "centre_eV": -2.24, "lower_mark_eV": -4.0, "upper_mark_eV": -0.6}, "Ru 4d": {"electrons_per_atom": 7.2, "centre_eV": -2.28, "lower_mark_eV": -4.1, "upper_mark_eV": -0.4}}, "states_at_the_fermi_level_per_eV_per_atom": 0.88, "mean_states_per_eV_per_atom_in_ranges_from_the_fermi_level": {"−1.5 to 0 eV": 1.26, "−0.3 to 0 eV": 1.37, "0 to 0.3 eV": 0.95, "0 to 1.5 eV": 0.8}, "shares_at_the_fermi_level_percent": {"Ru 4d": 85, "Sm 5d": 9, "the rest": 6}, "states_at_the_fermi_level_per_eV_per_atom_of_its_element": {"Sm 5d": 0.24, "Ru 4d": 1.13}}, "ground_state": {"method": "r²SCAN", "program": "our DFT code", "energy_above_hull_meV_per_atom": 23, "magnetic_order_without_4f_moments": "ferromagnetic", "kind_of_order_is_decided_in_this_method": false}, "notes_on_the_results": {"notes": ["Within 1.5 eV of the Fermi level the density of states, per eV and atom and averaged over about 0.1 eV, is highest (1.83) at −0.35 eV. Within 1.5 eV of the Fermi level it is lowest (0.42) at +0.80 eV.", "The remaining notes are on the crystal's structure and ground state.", "The crystal lies 23 meV per atom above another structure of this formula, one from the Materials Project in space group P6_3/mmc.", "The magnetic order is undecided, since the lowest states are too close to rank with confidence. DFT often gives a metal weak moments, outside its 4f shells, that the real one lacks, so this one's may not be real. In the real crystal, ordered 4f spins can induce such weak moments, and set their order."]}, "run_times": {"this_property": ["Our DFT code, r²SCAN single point with density of states (6 atoms, 8×8×8 k-mesh, 15×15×15 k-mesh for the density of states, spin-polarised): 36 s on 4 vCPUs (AMD EPYC)."]}}